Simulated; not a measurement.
{"material": "amorphous Al₅₄Na₂₅P₁₁Si₁₀ oxide", "nominal_atomic_percent": {"Al": 22.41, "Na": 10.37, "O": 58.51, "P": 4.56, "Si": 4.15}, "how_its_cells_were_made": "The learned potential PET-MAD-S 1.6 cooled 6 melts of about 102 atoms (starting temperature 3300 to 3700 K) at 73 to 82 K/ps, with its pressure corrected to DFT's, to 45% of their starting temperature, and then to 300 K in a few ps. VASP, in r²SCAN+rVV10 without spin, then relaxed each glass's atoms and volume at 0 K. Springs kept the hot anions from pairing. So fast a quench leaves more disorder than a real glass has, and the composition may really crystallise or unmix.", "cell": "Number 3 of 6. One cell's values scatter about the glass's.", "atoms_in_the_cell": {"Al": 22, "Na": 11, "O": 59, "P": 5, "Si": 4}, "structure": {"method": "A learned potential's quench, last relaxed in r²SCAN+rVV10 by our DFT code.", "cubic_cell_side_angstrom": 10.812, "positions_angstrom": {"Al": [[2.6, 9.92, 3.36], [1.46, 7.38, 4.71], [3.59, 8.03, 0.74], [8.93, 6.74, 4.51], [10.32, 5.94, 0.31], [2.71, 2.89, 1.85], [4.34, 8.7, 5.08], [0.14, 3.97, 3.66], [4.1, 6.62, 2.95], [6.3, 10.75, 5.89], [8.59, 3.36, 1.0], [0.31, 5.39, 6.43], [6.91, 0.44, 1.15], [5.57, 4.39, 1.6], [4.43, 2.71, 6.45], [5.0, 9.77, 2.22], [10.62, 8.28, 2.48], [1.72, 5.76, 1.84], [8.08, 4.03, 3.59], [0.61, 3.2, 10.72], [5.76, 5.42, 4.77], [0.02, 10.44, 4.46]], "Na": [[8.03, 4.72, 9.11], [4.97, 10.19, 8.56], [3.77, 1.23, 10.49], [2.98, 4.92, 5.29], [6.56, 7.67, 7.13], [0.02, 0.53, 1.24], [3.4, 4.82, 10.16], [7.32, 2.78, 6.53], [1.78, 10.13, 6.91], [10.14, 1.19, 8.87], [9.01, 9.35, 10.15]], "O": [[7.35, 7.61, 0.42], [0.71, 2.5, 4.45], [0.46, 10.06, 10.09], [1.21, 1.47, 7.36], [0.81, 9.68, 3.0], [7.04, 0.16, 4.32], [4.93, 7.95, 2.16], [1.0, 4.91, 0.31], [1.68, 4.16, 2.73], [2.63, 1.53, 3.02], [7.14, 2.84, 10.7], [9.57, 3.84, 2.65], [7.16, 3.97, 2.13], [10.33, 9.79, 5.97], [8.97, 4.93, 0.24], [6.9, 9.61, 1.98], [10.57, 7.66, 4.16], [8.13, 7.25, 2.99], [7.76, 10.25, 6.81], [3.23, 3.01, 7.8], [5.24, 9.38, 6.38], [5.02, 5.12, 3.16], [9.64, 0.56, 3.74], [5.75, 5.63, 0.31], [1.03, 3.32, 9.02], [10.14, 7.25, 10.02], [10.25, 5.15, 4.86], [4.38, 10.03, 3.88], [7.93, 1.44, 2.11], [3.27, 6.32, 1.23], [8.07, 2.2, 8.49], [10.17, 6.11, 7.67], [5.16, 4.25, 5.94], [4.98, 7.92, 10.33], [2.54, 8.76, 4.87], [7.61, 0.42, 10.3], [7.55, 5.37, 4.68], [1.18, 3.9, 6.67], [3.11, 2.48, 5.23], [5.67, 1.52, 9.15], [8.06, 2.57, 4.52], [5.2, 0.4, 1.23], [2.76, 10.04, 8.98], [1.03, 8.32, 8.33], [9.28, 8.61, 8.04], [1.83, 2.18, 0.57], [9.33, 8.98, 1.54], [9.92, 2.41, 0.23], [1.72, 0.32, 4.83], [1.6, 6.46, 6.12], [4.18, 3.47, 1.17], [0.24, 6.76, 1.74], [2.36, 6.54, 3.45], [3.16, 9.53, 1.71], [2.14, 8.14, 10.52], [4.83, 7.0, 4.79], [8.4, 7.86, 5.75], [6.69, 6.62, 9.04], [5.5, 1.4, 6.38]], "P": [[7.09, 1.77, 9.58], [2.05, 1.78, 4.43], [1.62, 9.22, 9.56], [1.66, 2.85, 7.7], [6.18, 6.93, 10.42]], "Si": [[8.93, 9.18, 6.54], [10.39, 7.49, 8.48], [8.14, 1.14, 3.71], [7.86, 8.31, 1.84]]}}, "density": {"method": "The volume that VASP's r²SCAN+rVV10 gave after the learned potential's quench.", "known_error": "It was 4% from the measured density (root mean square) in 45 oxide glasses and dense films.", "g_per_cm3": 2.7}, "thermal_conductivity": {"method": "Calculated by the harmonic theory of Allen and Feldman, in r²SCAN+rVV10 without spin, by our plane-wave PAW DFT code. That relaxed the cell's atoms again at its volume, to 0.003 eV/Å, and found its force constants by perturbation theory, at 500 eV and Γ. They were interpolated to 4×4×4 wavevectors, with the long-ranged forces of the Born charges. A mode's diffusivity sums its couplings to the others by the heat flux, and we gave that sum's delta function a Gaussian's standard deviation of 1.4 meV, which is four spacings of the lower half of the modes. The modes have Bose–Einstein statistics, and the structure is frozen at every temperature. Anharmonicity, the long free paths of sound waves, any electrons' heat and a film's interfaces are left out.", "known_error": "It usually reads low, and it failed its check on films. For about 55 bulk oxide glasses at room temperature, it gave a median 0.8 of the measured value, and 0.65 to 1.1 for eight in ten. About a quarter of those were measured as diffusivities, which we multiplied by our own heat capacities. For 19 oxide and nitride films the median was 0.8 too, but that range was 0.5 to 1.6, and it predicted the changes between one laboratory's films no better than assuming none. In–Zn and In–Ga–Zn oxides read 0.45 to 0.75, and no oxide of Hf or Zr could be checked. Other temperatures are nearly unchecked, and the cold values can be much lower still, as Si₃N₄'s was at 100 K.", "at_300_k_w_per_m_k": 0.916, "along_x_y_and_z_at_300_k_w_per_m_k": [0.994, 0.883, 0.871], "by_temperature_w_per_m_k": {"100 K": 0.449, "150 K": 0.631, "200 K": 0.759, "250 K": 0.85, "300 K": 0.916, "400 K": 1.0, "500 K": 1.05, "600 K": 1.08}}, "dielectric_response": {"method": "Perturbation theory in r²SCAN+rVV10 by our DFT code, on a shifted 2×2×2 mesh, with the ions' part from the harmonic modes at Γ. One soft mode can dominate that part in a cell.", "known_error": "These weren't themselves checked against measurements. In 356 oxide cells both constants were a median 2% above those of a method in VASP, whose static constant erred by about 25% against measured oxides. That one was 1.6 to 1.8 times too high for five of nine films with much La or Zr, and only 0.4 to 0.6 of the four highest measured constants, those of Nb₂O₅, SrTa₂O₆, LaLuO₃ and a bismuth borate.", "electronic_dielectric_constant": 2.44, "static_dielectric_constant": 7.81, "mean_born_charges_e": {"Al": 2.62, "Na": 1.1, "O": -1.68, "P": 3.36, "Si": 3.08}}, "run_times": ["r²SCAN+rVV10 relaxation, perturbation theory with a field and Allen–Feldman sums in our DFT code (101 atoms): 410 s on 16 vCPUs (AMD EPYC)."]}